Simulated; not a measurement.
{"formula": "Ti3InC", "space_group": "Pm-3m", "property": "Raman spectrum", "method": {"name": "harmonic modes at Γ, from force constants by perturbation theory in r²SCAN", "program": "The DFT code, with our own scripts for the modes and their symmetries", "known_error": "In our tests on 8 metals, half of 23 measured Raman lines were met within 2.1%, but three were 13 to 15% off."}, "notes": ["The k-points can move a metal's low modes far: in our tests a denser mesh raised one by half in one metal, and made a large imaginary one real in another."], "values": {"lines_allowed_by_symmetry": 0, "strongest_line_cm-1": null, "strongest_line_percent_of_area": null, "strongest_line_efficiency_1e-9_per_cm_per_sr": 0, "total_efficiency_1e-9_per_cm_per_sr": 0, "lines": [], "optical_modes_by_where_symmetry_allows_them": {"infrared": "3T1u", "neither Raman nor infrared": "T2u"}}, "structure": {"cell": {"a": 4.232}, "sites": [["Ti", "3c", 0, 0.5, 0.5], ["In", "1a", 0, 0, 0], ["C", "1b", 0.5, 0.5, 0.5]], "relaxed_in": "r²SCAN", "starting_structure": "a calculated one from the Materials Project"}, "ground_state": {"method": "r²SCAN", "program": "dft", "energy_above_hull_meV_per_atom": 0, "magnetic_order": "none"}, "notes_on_the_results": {"notes": ["There is no first-order Raman line. Weaker scattering by pairs of phonons isn't calculated.", "A separate calculation of its harmonic spectrum, by frozen waves, found no imaginary mode at its own wavevectors."]}, "run_times": {"this_property": ["r²SCAN DFPT Γ-point phonons with their ground state (5 atoms, 1,372 k-points): 85 s on 16 vCPUs (AMD EPYC)."]}}